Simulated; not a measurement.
{"formula": "BiNbO4", "space_group": "P-1", "property": "orbital make-up of the electronic states", "method": {"name": "r²SCAN, with Löwdin's projections of the states", "program": "our DFT code", "known_error": "In our tests on 61 crystals, our DFT code and VASP agreed within 0.05 eV on a centre and 1 point on a share nine times in ten, but another choice of orbitals often changes a share by 10 to 60% of itself, and typically moves a centre by 0.1 eV, or by 0.3 for an early metal's d and 0.7 for a metal's p."}, "notes": ["Our DFT code projects the states on free atoms' orbitals, made orthogonal by Löwdin's method, and our own script averages over energy, so counts and shares are approximate.", "A shell's centre is the mean energy of the middle 80% of its filled states, over all its element's atoms, and its marks are the means around their 10% and 90% points. Its count includes its share of the bonds, so a formally empty shell has one too.", "What a shell has below the lowest energy that is counted, as in the 2s bands of N, O and F, is left out, so its count can be short.", "Energies are from the valence-band top, and states are counted down to −12 eV, or −17 for Bi 6s. A shell may have gaps between its marks, so its centre is a mean and needn't be a level. Weight in a distant band can pull a mark far out, and the centre too.", "The shares of the highest filled and the lowest empty state are means over any states that are degenerate with them. Those within 0.3 eV can differ, since a flatter band nearby can outweigh that state.", "The rest of the states lies in shells that aren't named, such as most elements' outer s, or in no orbital, as between the atoms. Most metals' empty p shells aren't projected on, so their neighbours' counts and shares take in part of that weight.", "These states are calculated without spin–orbit coupling, which would split Bi 6p.", "The remaining notes are on the crystal's structure and ground state.", "A real form can lie above another if it is made at high pressure or temperature. DFT can also misrank two forms, as r²SCAN puts rutile above anatase, and hcp Co above bcc.", "With spin–orbit coupling a gap in r²SCAN is usually too narrow, so it needn't be nearer the real one than the gap without."], "caution": "The crystal's structure or ground state is in some doubt; see the notes after the results.", "values": {"filled_shells": {"Bi 6s": {"electrons_per_atom": 1.8, "centre_eV": -7.93, "lower_mark_eV": -9.9, "upper_mark_eV": -0.8}, "Bi 6p": {"electrons_per_atom": 1.2, "centre_eV": -3.66, "lower_mark_eV": -5.3, "upper_mark_eV": -1.3}, "Nb 4d": {"electrons_per_atom": 2.5, "centre_eV": -3.96, "lower_mark_eV": -5.3, "upper_mark_eV": -2.0}, "O 2p": {"electrons_per_atom": 4.9, "centre_eV": -2.67, "lower_mark_eV": -5.0, "upper_mark_eV": -1.0}}, "shares_within_0.3_eV_of_the_valence_band_top_percent": {"O 2p": 77, "Bi 6s": 14, "Bi 6p": 5, "Nb 4d": 2, "the rest": 2}, "shares_within_0.3_eV_of_the_conduction_band_bottom_percent": {"Nb 4d": 75, "O 2p": 14, "Bi 6p": 8, "the rest": 3}, "shares_of_the_highest_filled_state_percent": {"O 2p": 79, "Bi 6s": 14, "Bi 6p": 4, "Nb 4d": 1, "the rest": 1}, "shares_of_the_lowest_empty_state_percent": {"Nb 4d": 80, "O 2p": 10, "Bi 6p": 8, "the rest": 3}}, "structure": {"cell": {"a": 5.543, "b": 7.651, "c": 7.973, "alpha": 77.78, "beta": 89.75, "gamma": 92.86}, "sites": [["Bi", "2i", 0.2167, 0.1667, 0.1263], ["Bi", "2i", 0.2652, 0.122, 0.6281], ["Nb", "2i", 0.255, 0.6747, 0.1779], ["Nb", "2i", 0.2768, 0.6554, 0.6783], ["O", "2i", 0.0387, 0.8443, 0.6472], ["O", "2i", 0.0625, 0.4534, 0.7177], ["O", "2i", 0.0585, 0.894, 0.1765], ["O", "2i", 0.2009, 0.6705, 0.9515], ["O", "2i", 0.3434, 0.6807, 0.4473], ["O", "2i", 0.421, 0.4481, 0.2285], ["O", "2i", 0.46, 0.17, 0.8612], ["O", "2i", 0.4941, 0.1039, 0.322]], "relaxed_in": "r²SCAN", "starting_structure": "a measured one from the Crystallography Open Database"}, "ground_state": {"method": "r²SCAN", "program": "our DFT code", "energy_above_hull_meV_per_atom": 8, "magnetic_order": "none"}, "notes_on_the_results": {"notes": ["The remaining notes are on the crystal's structure and ground state.", "The crystal lies 8 meV per atom above another structure of this formula, a measured one (COD 1532718) in space group Pnna.", "Without spin–orbit coupling, a wide gap in r²SCAN of an oxide of Bi is typically within about 10% of the measured edge of absorption."]}, "run_times": {"this_property": ["Our DFT code, r²SCAN single point with density of states (24 atoms, 80 k-points, 560-point k-mesh for the density of states): 88 s on 16 vCPUs (AMD EPYC)."]}}